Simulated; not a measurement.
{"formula": "CsH2F3", "space_group": "P2_12_12_1", "property": "refractive index and optical absorption", "method": {"name": "r²SCAN by independent particles, moved to HSE06's gap, without excitons, local fields, phonons or spin–orbit coupling", "program": "dft", "known_error": "In our tests on 54 crystals with direct gaps over 1.2 eV, it missed the refractive index measured below the gap by 3% on average, while Abbe numbers were about a quarter too high, and absorption near the edge was often only half the measured."}, "notes": ["The onsets rest on HSE06's gap, which is too narrow in such halides, and leave out excitons, which lower a real edge and so take back part of that error. In our tests on five, that gap lay from 1.5 eV under the measured edge of absorption to 0.3 above it.", "The remaining notes are on the crystal's structure and ground state.", "The gap of a halide in r²SCAN is typically 25 to 35% too narrow, by our tests."], "structure": {"cell": {"a": 7.399, "b": 9.014, "c": 11.399}, "sites": [["Cs", "4a", 0.0182, 0.1446, 0.3898], ["Cs", "4a", 0.0228, 0.2159, 0.8407], ["H", "4a", 0.0229, 0.235, 0.1158], ["H", "4a", 0.038, 0.4105, 0.5589], ["H", "4a", 0.2034, 0.4795, 0.3811], ["H", "4a", 0.2122, 0.0036, 0.1281], ["F", "4a", 0.0643, 0.8725, 0.8896], ["F", "4a", 0.077, 0.8086, 0.4005], ["F", "4a", 0.1587, 0.1446, 0.1373], ["F", "4a", 0.1724, 0.4624, 0.4972], ["F", "4a", 0.236, 0.0993, 0.6257], ["F", "4a", 0.236, 0.4888, 0.2963]], "relaxed_in": "r²SCAN", "starting_structure": "a calculated one from the Materials Project"}, "values": {"refractive_index_at_long_wavelengths": 1.4, "electronic_permittivity": 1.95, "refractive_index_at_589_nm": 1.4, "refractive_index_at_589_nm_by_polarisation": {"along a": 1.4, "along b": 1.41, "along c": 1.4}, "birefringence_at_long_wavelengths": 0.004, "birefringence_at_589_nm": 0.004, "abbe_number": 100, "onset_of_direct_absorption_at_1_per_μm_eV": 9.66, "onset_above_band_gap_eV": 0.4, "onset_of_direct_absorption_at_10_per_μm_eV": 10.36, "direct_absorption_at_589_nm_per_μm": 0, "efficiency_of_an_ideal_solar_cell_0.5_μm_thick_by_direct_absorption_percent": 0.0}, "ground_state": {"method": "r²SCAN", "program": "dft", "energy_above_hull_meV_per_atom": 0, "magnetic_order": "none"}, "notes_on_the_results": {"notes": ["Every transition is moved up by 1.29 eV, which makes the least direct gap 9.27 eV, as in HSE06. That is also its band gap, to within 0.02 eV.", "The transition across r²SCAN's least direct gap, at Γ, is weak: its Kane energy 2|p|²/m is 0.10 eV, as a mean over polarisations (0.30 along a, 0.00 along b and 0.00 along c). That is summed over the 2 transitions within about 0.03 eV of the lowest. The first transition at that point whose mean Kane energy is 1 eV or more lies 0.39 eV higher.", "Direct absorption that is under 1 per μm, but can still matter in a thick piece, begins at the least direct gap of 9.27 eV.", "The polarisations' onsets lie close together: their spread, from where one reaches 1 per μm to where all do, is 0.07 eV.", "Up to 16 eV, the mean ε₂, smoothed by 0.1 eV, has a peak of 1.8 at 12.1 eV."]}, "run_times": {"this_property": ["HSE06 single point with band energies (48 atoms, 8 k-points, bands at 5 k-points): 64 s on 32 vCPUs (Intel Xeon).", "r²SCAN single point with independent-particle optics, 2 runs (48 atoms, 24 k-points): 32 s (1 k-point for the optics, 124 empty bands) and 16 min (190 empty bands, k·p interpolation between the k-points) on 16 vCPUs (AMD EPYC).", "Together these used 4.9 vCPU-hours."]}}